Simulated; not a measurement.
{"formula": "PdPtCu6", "space_group": "P4/mmm", "property": "relaxed structure and formation energy", "method": {"name": "r²SCAN", "program": "dft", "known_error": "On alloys and other crystals with few anions or none in our tests, it missed measured formation enthalpies by 0.05 eV per atom and volumes by 1.5% on average. Its competing phases and elements may have used any of our builds. Put on one zero, their energies agreed within 0.13 meV per atom in nine of ten, but about one magnetic run in fifty ended in another state."}, "notes": ["A learned potential took the relaxation's first steps, and DFT finished it. No distortion of lower symmetry was looked for, except any that an order of spins or orbitals brings, so the crystal may be unstable against one.", "The values with spin–orbit coupling rest on a further run, with no atom moved. All the others leave it out.", "The hull is built from a list of measured and predicted phases of these elements, in the same method. Most of those were relaxed by a learned potential and then loosely by DFT, which in a few left the potential's cell as it was.", "In our tests the cohesive energies of 22 transition metals missed by 0.4 eV per atom on average, and a compound carries its elements' errors in proportion.", "The states at the Fermi level are averaged over about 0.1 eV.", "A label such as Cu1 counts that element's sites, in the structure's order.", "The formation energy is relative to fcc Pd (ferromagnetic in r²SCAN, unlike the real metal; the moments lower that metal by about 10 meV per Pd atom), fcc Pt and fcc Cu.", "Our list of phases has no other structure of this formula, so none was compared."], "values": {"formation_energy_eV_per_atom": -0.128, "energy_above_hull_meV_per_atom": 3, "cohesive_energy_eV_per_atom": 4.27, "band_gap_eV": 0.0, "states_at_fermi_level_per_eV_per_atom": 0.38, "unenhanced_sommerfeld_coefficient_mJ_per_K2_per_mol_of_atoms": 0.9, "density_g_per_cm3": 11.39, "volume_Å3_per_atom": 12.44, "magnetic_order": "none", "formation_energy_with_spin_orbit_eV_per_atom": -0.121, "band_gap_with_spin_orbit_eV": 0.0, "states_at_fermi_level_with_spin_orbit_per_eV_per_atom": 0.4, "dimensions_of_bonding": 3, "is_polar": false, "nearest_neighbours_Å": {"Cu–Cu": 2.6, "Pd–Cu": 2.6, "Pt–Cu": 2.6}, "neighbours": {"Pd": "12 Cu at 2.60 Å [cuboctahedron]", "Pt": "12 Cu at 2.60 Å [cuboctahedron]", "Cu1": "8 Cu at 2.60 Å and 4 Pd at 2.60 Å [cuboctahedron]", "Cu2": "4 Pt at 2.60 Å and 8 Cu at 2.60 Å [cuboctahedron]", "Cu3": "2 Pd at 2.60 Å, 8 Cu at 2.60 Å and 2 Pt at 2.60 Å [cuboctahedron]"}, "shortest_distances_of_other_pairs_Å": {"Pd–Pd": 3.68, "Pt–Pt": 3.68, "Pd–Pt": 3.68}, "lowest_mixture_of_other_formulas": [{"formula": "PdCu3", "space_group": "P4/mmm", "share_of_atoms": 0.5, "formation_energy_eV_per_atom": -0.102, "structure_is_from": "the Materials Project"}, {"formula": "PtCu3", "space_group": "P4/mmm", "share_of_atoms": 0.5, "formation_energy_eV_per_atom": -0.16, "structure_is_by_analogy": true}], "energy_above_that_mixture_meV_per_atom": 3}, "structure": {"cell": {"a": 3.677, "c": 7.363}, "sites": [["Pd", "1a", 0, 0, 0], ["Pt", "1b", 0, 0, 0.5], ["Cu", "1c", 0.5, 0.5, 0], ["Cu", "1d", 0.5, 0.5, 0.5], ["Cu", "4i", 0, 0.5, 0.2496]], "relaxed_in": "r²SCAN", "before_relaxation": {"source": "a calculated one from the Alexandria database", "space_group": "P4/mmm", "cell": {"a": 3.723, "c": 7.449}, "sites": [["Pd", "1a", 0, 0, 0], ["Pt", "1b", 0, 0, 0.5], ["Cu", "1c", 0.5, 0.5, 0], ["Cu", "1d", 0.5, 0.5, 0.5], ["Cu", "4i", 0, 0.5, 0.2501]]}}, "notes_on_the_results": {"notes": ["The relaxed crystal is itself among the listed phases, one from Alexandria.", "No lower state came from starting with parallel spins."]}, "run_times": {"relaxation_and_ground_state": ["The learned potential PET-MAD, first guess at the structure, which DFT may not use (8 atoms): 11 s on 4 vCPUs (Intel Xeon).", "r²SCAN single point, 5 runs (8 atoms): from 8 s (300 k-points, light settings) to 18 s (968 k-points) on 4 vCPUs (AMD EPYC), summing to 59 s.", "r²SCAN relaxation (8 atoms, 384 k-points, 4 steps): 15 s on 4 vCPUs (AMD EPYC).", "r²SCAN single point with band energies (8 atoms, 432 k-points, bands at 205 k-points): 21 s on 4 vCPUs (AMD EPYC).", "r²SCAN single point with density of states (8 atoms, 216 k-points, 1,728-point k-mesh for the density of states): 21 s on 4 vCPUs (AMD EPYC).", "r²SCAN+SOC single point with density of states (8 atoms, 216 k-points, 1,728-point k-mesh for the density of states): 26 s on 16 vCPUs (AMD EPYC).", "Together these used 15 vCPU-minutes."]}}